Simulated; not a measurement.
{"formula": "Ca2InAlO5", "space_group": "Cmc2_1", "property": "band gap", "method": {"name": "HSE06, without phonons or spin–orbit coupling, but for the values that name the coupling", "program": "dft", "known_error": "In our tests on crystals other than halides to which it gave 4 to 6 eV, HSE06 missed 14 measured band gaps by 0.4 eV on average, nearly always too narrow, and 28 edges of absorption by as much, either way."}, "notes": ["HSE06's band edges were sought on its k-mesh, at points where the ground state's bands lie at or near their edges, and where its own levels pointed to a narrower gap. So a place that symmetry doesn't fix is usually taken from those bands, and is only rough.", "Coordinates of k are in the reciprocal axes of the conventional cell."], "structure": {"cell": {"a": 3.238, "b": 12.924, "c": 10.395}, "sites": [["Ca", "4a", 0, 0.094, 0], ["Ca", "4a", 0, 0.1472, 0.372], ["In", "4a", 0, 0.2156, 0.6545], ["Al", "4a", 0, 0.4749, 0.2334], ["O", "4a", 0, 0.0447, 0.6563], ["O", "4a", 0, 0.2748, 0.0123], ["O", "4a", 0, 0.3232, 0.2845], ["O", "4a", 0, 0.3802, 0.6815], ["O", "4a", 0, 0.49, 0.8981]], "relaxed_in": "r²SCAN", "starting_structure": "a calculated one from the Alexandria database"}, "values": {"band_gap_eV": 4.68, "gap_type": "indirect", "valence_top_at": "near k = (0.38, 1, 0)", "conduction_bottom_at": "Γ", "least_direct_gap_eV": 4.79, "least_direct_gap_at": "Γ", "band_gap_with_spin_orbit_eV": 4.68}, "ground_state": {"method": "r²SCAN", "program": "dft", "energy_above_hull_meV_per_atom": 56, "band_gap_eV": 3.74, "magnetic_order": "none"}, "notes_on_the_results": {"notes": ["Spin–orbit coupling doesn't change the gap in r²SCAN on this structure, and so is taken not to change HSE06's."]}, "run_times": {"this_property": ["HSE06 single point with band energies (18 atoms, 24 k-points, bands at 5 k-points): 18 s on 16 vCPUs (AMD EPYC).", "r²SCAN+SOC single point with band energies (18 atoms, 81 k-points, with a search for the band edges over many further k-points): 39 s on 16 vCPUs (AMD EPYC).", "Together these used 15 vCPU-minutes.", "Of these, the runs added for a study of the band edges with spin–orbit coupling (methods run: r²SCAN+SOC) used 10 vCPU-minutes.", "A calculation may also rest on runs that weren't added for it."]}}